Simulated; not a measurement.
{"formula": "BiMnO(AsO4)", "space_group": "P-1", "property": "dielectric response", "method": {"name": "r²SCAN+U (U = 1.7 eV on Mn) finite displacements for the vibrations and the Born charges, by forces and Berry phases, and HSE06 perturbation theory for the electronic permittivity, at 0 K, in its magnetic order", "program": "dft", "known_error": "In our tests of this method on magnetic insulators in which HSE06 gave a value, most of them with a U, the electronic permittivity was typically 5% from the measured one (12 crystals, whose mean errors reached 10%), and the static one typically 7% (15, many measured at room temperature, whose mean errors reached 21%)."}, "notes": ["Perturbation theory here doesn't take r²SCAN with spin, so the electronic permittivity is HSE06's, on the same structure.", "The indices and the reflectance, at normal incidence, hold well below the gap and above the vibrations, and the polarisability is by Clausius and Mossotti's relation. A single permittivity is a mean over directions, and the single index and the reflectance follow from the mean electronic permittivity. The principal indices are listed lowest first, and the birefringence is their spread.", "Tensors have x along a and y in the plane of a and b, and a Born tensor is that of the atom at its site's listed position, with a row for each direction of the field. An element's sites are numbered in the structure's order.", "The listed frequencies are harmonic, at Γ and transverse, with each degenerate set given once. Stability away from Γ wasn't calculated.", "The values leave out spin–orbit coupling.", "The remaining notes are on the crystal's structure and ground state.", "In our tests on oxides of divalent Mn or Ni, the gap in r²SCAN with a U was mostly too narrow, by up to 1.8 eV.", "With spin–orbit coupling a gap in r²SCAN+U is usually too narrow, so it needn't be nearer the real one than the gap without.", "r²SCAN+U can choose the wrong magnetic order, or give one to a crystal that really has none."], "caution": "The crystal's structure or ground state is in some doubt; see the notes after the results.", "structure": {"cell": {"a": 5.383, "b": 6.922, "c": 6.917, "alpha": 109.42, "beta": 96.45, "gamma": 109.05}, "sites": [["Bi", "2i", 0.0881, 0.027, 0.2565], ["Mn", "2i", 0.3269, 0.7159, 0.8669], ["As", "2i", 0.3489, 0.6193, 0.3224], ["O", "2i", 0.0967, 0.3752, 0.2828], ["O", "2i", 0.2218, 0.7245, 0.1637], ["O", "2i", 0.2637, 0.0469, 0.003], ["O", "2i", 0.3679, 0.407, 0.7397], ["O", "2i", 0.429, 0.7917, 0.5819]], "relaxed_in": "r²SCAN+U (U = 1.7 eV on Mn)", "starting_structure": "a calculated one from the Materials Project"}, "values": {"static_permittivity": 13.6, "electronic_permittivity": 3.94, "ionic_permittivity": 9.62, "refractive_index": 1.98, "principal_refractive_indices": [1.935, 1.978, 2.04], "birefringence": 0.105, "reflectance_below_the_gap": 0.109, "electronic_polarisability_Å3_per_formula_unit": 13.2, "static_permittivity_tensor": [[13.1, -2.3, 3.7], [-2.3, 13.7, 0.1], [3.7, 0.1, 13.9]], "electronic_permittivity_tensor": [[3.87, -0.11, 0.16], [-0.11, 3.93, -0.05], [0.16, -0.05, 4.01]], "born_charges_e": [{"site": "Bi", "mean": 4.07, "tensor": [[3.93, -0.54, 0.62], [-0.75, 4.3, 0.21], [0.86, -0.08, 3.98]]}, {"site": "Mn", "mean": 2.52, "tensor": [[2.85, -0.09, -0.19], [0.16, 2.25, 0.18], [-0.27, 0.13, 2.45]]}, {"site": "As", "mean": 3.75, "tensor": [[3.22, -0.09, 0.73], [0.12, 4.12, -0.38], [0.26, 0.29, 3.92]]}, {"site": "O1", "mean": -2.1, "tensor": [[-1.68, -0.04, -0.34], [-0.36, -3.35, -0.31], [-0.27, -0.54, -1.26]]}, {"site": "O2", "mean": -2.12, "tensor": [[-1.89, 1.02, -0.23], [1.16, -2.71, 0.55], [-0.09, 0.47, -1.76]]}, {"site": "O3", "mean": -2.26, "tensor": [[-2.34, -0.06, -0.44], [-0.21, -1.49, 0.11], [-0.26, 0.39, -2.95]]}, {"site": "O4", "mean": -1.8, "tensor": [[-2.16, 0.07, 0.27], [0.12, -1.74, -0.11], [0.29, -0.27, -1.52]]}, {"site": "O5", "mean": -2.06, "tensor": [[-1.93, -0.27, -0.43], [-0.23, -1.38, -0.26], [-0.51, -0.4, -2.86]]}], "infrared_active_frequencies_cm-1": [96, 112, 134, 155, 181, 192, 217, 233, 258, 293, 312, 367, 387, 397, 412, 449, 514, 763, 787, 812, 828], "permittivity_that_each_adds": [1.51, 0.96, 0.91, 0.48, 1.2, 0.78, 0.3, 0.35, 0.27, 0.31, 0.35, 0.05, 0.62, 0.05, 0.52, 0.05, 0.39, 0.27, 0.1, 0.1, 0.06], "other_optical_frequencies_cm-1": [61, 83, 103, 112, 130, 145, 173, 181, 211, 214, 230, 253, 303, 332, 358, 410, 437, 441, 466, 572, 751, 768, 814, 824], "highest_polar_longitudinal_frequency_cm-1": 870}, "ground_state": {"method": "r²SCAN+U", "program": "dft", "energy_above_hull_meV_per_atom": 0, "magnetic_order": "antiferromagnetic"}, "notes_on_the_results": {"notes": ["Of the 9.62 that the ions add to the mean permittivity, 1.51 comes from the vibration at 96 cm⁻¹ (kinetic energy 44% Bi, 28% O and 18% As), 1.20 from that at 181 cm⁻¹ (38% O, 37% Mn and 18% As) and 0.96 from that at 112 cm⁻¹ (36% Bi, 24% Mn, 23% O and 17% As). The polar vibrations' mean frequency, weighted by what each adds and taken over inverse squares, is 154 cm⁻¹.", "The lowest optical vibration's kinetic energy is 75% Bi and 11% Mn, and the highest one's 89% O and 11% As.", "The structure's symmetry forbids piezoelectricity.", "For comparison, the crystal was relaxed again and calculated wholly in PBEsol, with a U of 3.9 eV on Mn. Its volume there is 0.5% smaller. Its gap on the k-mesh is then 2.58 eV. That gives a mean electronic permittivity of 4.57 and a static one of 14.4, with the lowest vibration at 60 cm⁻¹. That relaxation, and any run in PBEsol with phonons or Berry phases, count in this record's times, but not in its values.", "The remaining notes are on the crystal's structure and ground state.", "The ground state's band edges weren't searched for again with spin–orbit coupling, so its gap with that may be too wide."]}, "run_times": {"this_property": ["r²SCAN+U finite-difference Γ-point phonons with their ground state (32 atoms, 48 k-points, spin-polarised): 39 min on 16 vCPUs (AMD EPYC).", "r²SCAN+U single point with Berry-phase polarisation, 49 runs (32 atoms, 80 k-points, spin-polarised): 43 to 96 s each on 16 vCPUs (AMD EPYC), summing to 61 min.", "HSE06 single point (32 atoms, 12 k-points, spin-polarised): 88 s on 16 vCPUs (AMD EPYC).", "HSE06 DFPT permittivity and Born charges with their ground state (32 atoms, 12 k-points, further k-points of its own for the field's response, spin-polarised): 12 min on 32 vCPUs (AMD EPYC).", "PBEsol+U single point, 2 runs (32 atoms, spin-polarised): 48 s (24 k-points) and 85 s (100 k-points) on 4 vCPUs (Intel Xeon).", "PBEsol+U relaxation (32 atoms, 24 k-points, spin-polarised, 7 steps): 42 s on 4 vCPUs (AMD EPYC).", "PBEsol+U single point with band energies, 3 runs (32 atoms, 100 k-points, spin-polarised): from 30 s (bands at 46 k-points) to 1.9 min (bands at 60 k-points) on 16 vCPUs, summing to 3.1 min.", "PBEsol+U single point with band energies (32 atoms, 100 k-points, bands at 15 k-points, spin-polarised): 4 s on one H100 GPU.", "PBEsol+U DFPT Γ-point phonons, permittivity and Born charges with their ground state (32 atoms, 48 k-points, further k-points of its own for the field's response, spin-polarised): 5.6 min on 16 vCPUs (AMD EPYC).", "Together these used 36 vCPU-hours and 4 s of an H100."]}}